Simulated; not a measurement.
{"formula": "MgS", "space_group": "F-43m", "property": "point defect", "of": {"defect": "Cu on Mg's site"}, "method": {"name": "HSE06 supercell at one k-point, with the atoms held where r²SCAN left them after a search in PBEsol, and corrected for its size", "program": "VASP 6.6.1, with our DFT code for the band gap and the permittivities, and pydefect 0.10.1 for the correction", "known_error": "Twelve levels of V to Ni in five semiconductors, none an oxide or halide, lay 0.2 eV too near the valence band on average and up to 0.75."}, "notes": ["VASP then ran HSE06 on five of the defect's structures and on the perfect cell, with the atoms held. Those are the states that were stable in r²SCAN or might become so, with any other spin that lay lowest in PBEsol but that neither of the two could hold, and the hybrid hasn't tested any other charge. The valence-band top is the perfect cell's highest level, moved by r²SCAN's step from its k-point to the true top, and the gap of 4.5 eV is HSE06's by our DFT code.", "Where Cu has a partly filled d or f shell, its levels are less sure, since its structures and spins come from semilocal functionals, and a hybrid too can misplace such a shell.", "Each charge's spin was chosen at a k-point that splits degenerate levels, and in PBEsol unless another came close there, so a higher one may be the true one. Only the nearest neighbours are listed, so longer bonds may be left out.", "The remaining notes are on the crystal's structure and ground state.", "The gap in r²SCAN is typically 20 to 30% too narrow, by our tests."], "caution": "Some of these results are doubtful; see the notes after them.", "values": {"host_band_gap_eV": 4.53, "stable_charges": [2, 0, -1], "further_charges_may_be_stable": true, "transition_levels": [{"charges": "+2/0", "above_valence_band_eV": 0.39, "below_conduction_band_eV": 4.14}, {"charges": "0/-1", "above_valence_band_eV": 1.99, "below_conduction_band_eV": 2.54}]}, "structure": {"cell": {"a": 5.663}, "sites": [["Mg", "4a", 0, 0, 0], ["S", "4c", 0.25, 0.25, 0.25]], "relaxed_in": "r²SCAN", "starting_structure": "a calculated one from the Open Quantum Materials Database"}, "ground_state": {"method": "r²SCAN", "program": "our DFT code", "energy_above_hull_meV_per_atom": 31, "magnetic_order": "none"}, "notes_on_the_results": {"notes": ["Charges from +3 to −3 were calculated, in a supercell of 54 atoms whose images lie 12.0 Å apart. There, at one mean-value k-point, away from Γ, VASP relaxed 24 defect structures with PBEsol, and then, with r²SCAN, the best at each charge that the defect held. A relaxation stops, often at its first step in the second functional, once it is predicted to gain under 4 meV more in the first or 8 meV in the second, and that gain is counted. One that runs out of steps may have up to 50 meV left. The size correction (after Kumagai and Oba) uses a static permittivity of 6.2.", "As the Fermi level rises through the gap, the defect's charge goes from +2 to 0, then −1. (+2/0) lies 0.39 eV above the valence-band top and 4.14 eV below the conduction-band bottom. It takes more than one electron at once, but there the charge +1 lies 0.09 eV higher, so near that a negative U isn't shown. (0/−1) lies 1.99 eV above the valence-band top and 2.54 eV below the conduction-band bottom.", "Counting from the valence-band top, the study from r²SCAN's energies, in the same gap, has (+1/0) at 0.70 eV; (0/−1) at 2.09 eV.", "At a charge of −1, it has 4 S at 2.36 to 2.40 Å, where Mg had 4 S at 2.45 Å. At a charge of 0, with one unpaired electron and 69% of the atoms' spin on one Cu, it has 4 S at 2.35 Å, where Mg had 4 S at 2.45 Å. At a charge of +2, with one unpaired electron and 60% of the atoms' spin on one Cu, it has 3 S at 2.18 to 2.26 Å, where Mg had 4 S at 2.45 Å (of which 1 S is now 3.15 Å away), and lies 0.9 Å off the site, and one S atom has moved 1.6 Å towards the defect's site, and two S have formed a bond of 2.10 Å.", "In the study in r²SCAN, the last hole at a charge of +2 is bound hardly more deeply, if at all, than one that traps itself in the perfect crystal, which gains 0.23 eV with its self-interaction avoided. So it may belong or pass to the host, and that charge may not be stable. HSE06 often makes so wide a gap too narrow, by a few tenths of an eV or, in the widest, by over 2 eV, so levels may lie further from one edge or both than is given, and one just inside the true gap may be missed.", "The remaining notes are on the crystal's structure and ground state.", "The crystal lies 31 meV per atom above another structure of this formula, a measured one (COD 9008672) in space group Fm-3m."]}, "run_times": {"this_property": ["Our DFT code, r²SCAN single point (2 atoms, 6×6×6 k-mesh): 3 s on 4 vCPUs (Intel Xeon Platinum 8488C).", "Our DFT code, HSE06 single point with band energies (2 atoms, 5×5×5 k-mesh, bands at 2 k-points): 6 s on 16 vCPUs (AMD EPYC).", "Our DFT code, r²SCAN single point with band energies (2 atoms, 7×7×7 k-mesh, bands at 4 k-points): 3 s on 4 vCPUs (AMD EPYC 9R45).", "Our DFT code, r²SCAN DFPT Γ-point phonons, permittivity and Born charges with their ground state (2 atoms, 6×6×6 k-mesh, further k-points of its own for the field's response): 6 s on 4 vCPUs (Intel Xeon 6975P-C).", "pydefect, finite-size charge corrections, 31 runs: 2 to 3 s each on 4 vCPUs (AMD EPYC), summing to 65 s.", "Its runs, timed or not, include those on the perfect crystal, and the semilocal search for the defect's structures."]}}